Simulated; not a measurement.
{"formula": "Cu2GeS3", "space_group": "Imm2", "property": "plasma frequency and Fermi velocity", "method": {"name": "r²SCAN", "program": "The DFT code and BoltzTraP2 26.3.1", "known_error": "In our tests on 28 metals, its plasma frequencies missed the measured ones by 13% in the median and were mostly too high, most of all in the magnets Fe and FeSn, at 1.7 and 2.6 times the measured."}, "notes": ["BoltzTraP2 interpolated the bands from 766 irreducible k-points. The sums over the Fermi surface are at 300 K, without spin–orbit coupling. The plasma frequency is Drude's, unscreened. All electrons are taken to have one mean free path λ, which isn't calculated. Correlations that make electrons heavier are left out.", "The remaining notes are on the crystal's structure and ground state.", "r²SCAN puts Cu's and Ag's filled d levels too high, so such a compound's gap is typically 0.6 to 1.1 eV too narrow, and can close."], "caution": "Some of these results are doubtful; see the notes after them.", "structure": {"cell": {"a": 3.748, "b": 11.104, "c": 5.277}, "sites": [["Cu", "4d", 0, 0.3334, 0], ["Ge", "2a", 0, 0, 0.0305], ["S", "2b", 0, 0.5, 0.2591], ["S", "4d", 0, 0.1678, 0.2563]], "relaxed_in": "r²SCAN", "starting_structure": "a calculated one from the Materials Project"}, "values": {"plasma_frequency_eV": 0.41, "rms_fermi_velocity_1e5_m_per_s": 2.05, "resistivity_times_mean_free_path_1e-16_ohm_m2": 663, "lowest_plasma_frequency_eV": 0.28, "highest_plasma_frequency_eV": 0.58, "resistivity_times_mean_free_path_along_best_axis_1e-16_ohm_m2": 355, "resistivity_times_mean_free_path_along_worst_axis_1e-16_ohm_m2": null}, "ground_state": {"method": "r²SCAN", "program": "dft", "energy_above_hull_meV_per_atom": 11, "magnetic_order": "none"}, "notes_on_the_results": {"notes": ["The plasma frequency is 0.58 eV along a, 0.30 along c and 0.28 along b, with a root mean square of 0.41.", "The resistivity times λ is 355 × 10⁻¹⁶ Ω m² along a, 970 along c and 1500 along b, with a harmonic mean of 663. A product of over 999 isn't given as a value, since it is only rough, and the k-mesh's noise can make it far too low.", "In this method it has few carriers, whose number rests on a slight overlap of the bands, so these figures are only rough."]}, "run_times": {"this_property": ["r²SCAN single point with band energies (6 atoms, 432 k-points, bands at 112 k-points): 16 s on 4 vCPUs (AMD EPYC).", "r²SCAN single point with band energies, 4 runs (6 atoms, 432 k-points): from 11 s (bands at 320 k-points) to 24 s (bands at 766 k-points) on 16 vCPUs (AMD EPYC), summing to 63 s.", "BoltzTraP2, band interpolation and Boltzmann transport, 3 runs (6 atoms): from 3 s (3 bands, 112 irreducible k-points) to 5 s (4 bands, 766 irreducible k-points) on 4 vCPUs (AMD EPYC), summing to 11 s.", "Together these used 19 vCPU-minutes."]}}